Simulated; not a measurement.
{"material": "amorphous Ge₂₁S₇₉", "nominal_atomic_percent": {"Ge": 21.0, "S": 79.0}, "how_its_cells_were_made": "A learned potential (a NEP) cooled 6 melts of about 100 atoms (starting temperature 1200 K) at 0.7 K/ps, under 0.3 GPa, and another, PET-MAD, annealed them. VASP, in r²SCAN+rVV10 without spin, then relaxed each glass's atoms and volume at 0 K. The melts were cooled under a load, which was chosen to bring six trial glasses near their measured densities. So fast a quench leaves more disorder than a real glass has, and the composition may really crystallise or unmix.", "cell": "Number 1 of 6. One cell's values scatter about the glass's.", "atoms_in_the_cell": {"Ge": 21, "S": 79}, "structure": {"method": "A learned potential's quench, last relaxed in r²SCAN+rVV10 by our DFT code.", "cubic_cell_side_angstrom": 14.126, "positions_angstrom": {"Ge": [[0.71, 7.93, 5.17], [0.81, 0.19, 2.02], [1.81, 10.94, 9.65], [11.51, 6.21, 12.95], [12.38, 2.36, 8.59], [7.22, 3.11, 4.32], [0.63, 7.16, 13.93], [3.87, 11.4, 12.54], [11.41, 13.56, 6.96], [11.65, 4.91, 9.72], [8.8, 13.89, 4.72], [9.58, 0.76, 13.08], [4.82, 13.15, 1.51], [4.09, 5.06, 9.01], [11.86, 7.1, 6.85], [12.3, 13.49, 3.62], [3.33, 8.16, 7.65], [9.45, 5.53, 5.24], [4.82, 12.55, 9.42], [9.77, 3.54, 13.87], [2.93, 5.86, 12.04]], "S": [[4.61, 5.22, 4.51], [13.1, 3.37, 10.46], [3.85, 3.39, 7.54], [2.8, 12.55, 8.48], [2.15, 5.5, 9.98], [10.23, 5.85, 11.15], [2.99, 0.97, 13.69], [10.09, 10.83, 10.35], [12.06, 0.2, 8.96], [8.23, 5.12, 0.22], [1.69, 9.65, 4.15], [5.43, 3.87, 3.19], [0.27, 6.38, 3.61], [9.42, 6.39, 1.32], [9.88, 0.92, 6.26], [13.16, 13.19, 5.66], [10.26, 7.7, 14.09], [7.76, 13.69, 12.61], [2.49, 2.17, 8.57], [6.96, 1.02, 9.79], [13.15, 1.27, 2.88], [10.17, 13.05, 3.16], [4.83, 13.16, 11.56], [1.18, 1.49, 7.17], [13.02, 8.83, 6.07], [5.78, 10.53, 9.12], [13.81, 11.28, 9.13], [7.3, 11.02, 0.5], [2.51, 7.84, 12.96], [13.41, 6.99, 12.15], [11.83, 4.37, 0.02], [3.9, 13.85, 3.46], [9.65, 10.8, 12.33], [11.11, 11.89, 13.37], [4.93, 0.88, 0.21], [9.65, 1.69, 0.99], [1.63, 4.33, 13.05], [10.56, 11.5, 7.11], [5.94, 0.03, 8.31], [5.8, 8.06, 1.26], [9.47, 2.63, 11.86], [2.32, 8.79, 9.54], [12.99, 7.39, 2.51], [7.13, 0.95, 3.79], [13.16, 9.91, 10.59], [1.87, 1.88, 1.03], [7.5, 9.22, 1.44], [4.13, 9.8, 6.37], [11.36, 13.68, 12.43], [2.3, 10.63, 5.87], [13.34, 11.82, 2.48], [11.38, 9.24, 9.92], [1.19, 5.21, 0.74], [12.88, 6.52, 8.73], [13.73, 2.81, 6.85], [9.77, 7.97, 7.03], [7.88, 5.21, 6.83], [2.03, 6.73, 6.5], [5.65, 6.99, 4.41], [9.22, 7.77, 5.04], [6.59, 10.27, 10.98], [3.53, 11.57, 0.64], [4.75, 8.22, 3.02], [13.96, 12.75, 0.75], [2.01, 13.05, 3.48], [10.52, 3.58, 8.33], [7.28, 3.27, 6.55], [1.75, 11.31, 11.87], [5.09, 6.88, 8.19], [5.17, 5.76, 12.01], [8.58, 11.96, 7.43], [7.74, 12.06, 5.55], [5.07, 9.52, 12.11], [14.07, 8.67, 1.29], [8.25, 13.72, 10.61], [11.66, 5.36, 5.49], [5.42, 4.24, 10.62], [6.96, 12.51, 1.89], [9.11, 4.07, 3.61]]}}, "density": {"method": "The volume that VASP's r²SCAN+rVV10 gave after the learned potential's quench.", "known_error": "It was about 4% under the measured density in 32 chalcogenide glasses and films.", "g_per_cm3": 2.39}, "thermal_conductivity": {"method": "Calculated by the harmonic theory of Allen and Feldman, in r²SCAN+rVV10 without spin, by our plane-wave PAW DFT code. That relaxed the cell's atoms again at its volume, to 0.003 eV/Å, and found its force constants by perturbation theory, at 300 eV and Γ. They were interpolated to 4×4×4 wavevectors, with the long-ranged forces of the Born charges. A mode's diffusivity sums its couplings to the others by the heat flux, and we gave that sum's delta function a Gaussian's standard deviation of 0.64 meV, which is four spacings of the lower half of the modes. The modes have Bose–Einstein statistics, and the structure is frozen at every temperature. Anharmonicity, the long free paths of sound waves, any electrons' heat and a film's interfaces are left out.", "known_error": "It usually reads low, and it failed its check on changes. For about 35 chalcogenide glasses and films at room temperature, it gave a median of about 0.75 of the measured value, and 0.6 to 1.15 for eight in ten. Most bulk selenides read about 0.7, as did Ge₂Sb₂Te₅, the best-measured film, while one laboratory's films and two Te-rich glasses mostly read high. It followed the changes among bulk Ge–Ga–Se glasses, but among like tellurides it did worse than assuming none. Other temperatures are unchecked, and many such glasses soften or crystallise below 600 K.", "at_300_k_w_per_m_k": 0.147, "along_x_y_and_z_at_300_k_w_per_m_k": [0.145, 0.141, 0.156], "by_temperature_w_per_m_k": {"100 K": 0.12, "150 K": 0.133, "200 K": 0.141, "250 K": 0.145, "300 K": 0.147, "400 K": 0.15, "500 K": 0.151, "600 K": 0.152}}, "dielectric_response": {"method": "Perturbation theory in r²SCAN+rVV10 by our DFT code, on one shifted k-point, with the ions' part from the harmonic modes at Γ. One soft mode can dominate that part in a cell.", "known_error": "These weren't checked against measurements, and defect levels in a quenched cell's gap can inflate them. In 99 chalcogenide cells the electronic constant was a median 6% above that of a method in VASP, and the static one 9%.", "electronic_dielectric_constant": 4.31, "static_dielectric_constant": 5.24, "mean_born_charges_e": {"Ge": 2.35, "S": -0.63}}, "run_times": ["r²SCAN+rVV10 relaxation, perturbation theory with a field and Allen–Feldman sums in our DFT code (100 atoms): 708 s on 16 vCPUs (AMD EPYC)."]}